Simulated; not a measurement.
{"property": "how strain changes a hop's barrier", "host": "zinc-blende GaP", "formula": "GaP", "defect": "Sc on a site of Ga paired with a vacancy of Ga", "symbol": "Sc_Ga–v_Ga", "method": "Plane-wave PAW DFT, in a supercell of 256 sites with one k-point away from Γ, Gaussian smearing of 0.01 eV and no symmetry, at 0 K and without vibrations, dispersion or spin–orbit coupling. The starts are the lowest form and the highest saddle of the lowest path for long-range travel that a search with elastic bands had found in r²SCAN, without strain and with an older build. That path keeps the vacancy within 5.4 Å of the guest. r²SCAN relaxed the atoms to 0.005 eV/Å without strain, and to 0.01 at each strain of the series. The saddle, to twice those forces, came from a minimum-mode search that tested its curvature and order once but not its ends, and was mostly followed by relaxations across that mode and our own Newton steps along it. HSE06 and PBEsol each moved the atoms again, without strain. Each method has its own lattice and elastic constants, and its cutoff's middle is 450 eV in r²SCAN, 390 eV in HSE06 and 390 eV in PBEsol. Each relaxed cell was searched for lower electronic states. A strained one starts from the unstrained structure and magnetic order, so another form may come lower under strain. Dipoles come from the stress less the perfect supercell's, averaged over the defect's own symmetry. Charged formation energies have Kumagai and Oba's correction, with r²SCAN's static permittivity and its slope in the strain. Their dipoles take the band edge's own slope, in place of the program's estimated offset. A barrier is a plain difference of energies.", "known_error": "This kind missed its check against measurements. The main methods missed five measured migration volumes, all small, by 93% of their mean size on average. Only one was in a host with a gap, germanium, where r²SCAN has the right sign but over twice the size. No saddle's anisotropy was checked. A migration volume can depend on the supercell's size, mostly in oxides and Ge. In r²SCAN a larger supercell changed 13 of 77 migration volumes by over 10% and 0.5 Å³, with a median of 19% among those. Ten of them were among the 32 in oxides, and two among the five in Ge.", "definitions": "Strain and stress are positive in tension. The conventional cell's a lies along x and its b in the plane of x and y, and tensors are listed as xx, yy, zz, yz, xz and xy. The elastic dipole is minus the formation energy's slope in the strain, with the atoms' chemical potentials fixed. The relaxation volume is that energy's slope in the pressure, where 1 Å³ is 6.24 meV/GPa. It's the crystal's change of volume at a fixed number of sites. An atom's listed neighbours are only its nearest, and may leave out bonds that are over about a tenth longer. So these volumes and the series leave out the new site that a vacancy's atom may take elsewhere, which its formation volume and enthalpy would include. A charged defect's values depend on where its electrons go, and have the Fermi level tied to the valence band's top unless they name the conduction band. Where a strain splits either edge, dipoles and slopes take its mean. The barrier is the saddle's energy over the lowest form's, which needn't lie beside it, and leaves out the defect's formation. The migration dipole is the saddle's less the mean over the lowest form's orientations, and a positive migration volume means that pressure raises the barrier. Under biaxial strain the crystal is a film on the named plane with a free face, and under uniaxial stress a bar along the named direction with free sides, both by linear elasticity. Slopes are for the printed orientation under each equivalent plane or direction. The series takes at each sign the one that lowers the energy most, as if the defect could turn, and does so for the form and the saddle separately, so it gives the easiest copy of this hop, which needn't be enough for long-range travel. The barrier's slopes hold only while a strain splits the lowest form's orientations by less than kT.", "notes": ["Another saddle on the path lay within 0.15 eV of this one, and could become the highest under strain.", "Another form lay within 0.15 eV of the lowest, and could fall below it under strain.", "This charge needn't be the stable one at a given Fermi level."], "host_crystal": {"space_group": "F-43m", "a_b_c_Å": {"r²SCAN": [5.452, 5.452, 5.452], "HSE06": [5.465, 5.465, 5.465], "PBEsol": [5.438, 5.438, 5.438]}, "volume_per_atom_Å3": {"r²SCAN": 20.26, "HSE06": 20.4, "PBEsol": 20.1}, "bulk_modulus_GPa": {"r²SCAN": 88, "HSE06": 88, "PBEsol": 85}, "elastic_constants_in_r²SCAN_GPa": {"C11": 142, "C12": 61, "C44": 73}, "band_gap_eV": {"r²SCAN": 1.85, "HSE06": 2.27, "PBEsol": 1.46}, "gap_under_pressure_meV_per_GPa": {"r²SCAN": -19.1, "HSE06": -20.1, "PBEsol": -21.1}}, "lowest_form": {"charge": -3, "net_spin_μB": 0, "structure_in_r²SCAN": {"point_group_within_0.04_Å": "m", "in_words": "One Sc has 4 P at 2.45 to 2.57 Å, and lies 0.20 Å from a site of Ga, which in the perfect crystal has 4 neighbours at a mean 2.36 Å. A site of Ga, which in the perfect crystal has 4 neighbours at a mean 2.36 Å, is empty, with 4 P at 2.12 to 2.17 Å from its middle. The host's other largest moves are P by 0.32 Å.", "nearest_atoms_Å": ["Sc -1.29 -1.29 -0.03", "P 0.16 0.16 -1.36", "P 2.54 2.54 -1.21", "P 0.04 2.53 1.28", "P 2.53 0.04 1.28", "P -2.85 0.04 1.48", "P 0.04 -2.85 1.48", "P -2.83 -2.83 -1.39"]}, "Bader_charges_and_volumes_in_r²SCAN": "Sc +1.70 e and 12.1 Å³; the perfect host's Ga +0.92 e and 14.7 Å³; the perfect host's P -0.92 e and 25.8 Å³", "elastic_dipole_eV": {"r²SCAN": [-1.0, -1.0, 0.6, -0.2, -0.2, -1.3], "HSE06": [-1.2, -1.2, 0.3, -0.1, -0.1, -1.3], "PBEsol": [-4.2, -4.2, -3.1, 0.0, 0.0, -1.0]}, "relaxation_volume_Å3": {"r²SCAN": -0.9, "HSE06": -1.3, "PBEsol": -7.2}, "relaxation_volume_with_the_Fermi_level_at_the_conduction_band_Å3": {"r²SCAN": 8.3, "HSE06": 8.4, "PBEsol": 2.9}}, "saddle": {"charge": -3, "net_spin_μB": 0, "structure_in_r²SCAN": {"point_group_within_0.04_Å": "1", "in_words": "One Sc has 4 P at 2.47 to 2.55 Å and 1 Ga at 3.09 Å, and lies 0.17 Å from a site of Ga, which in the perfect crystal has 4 neighbours at a mean 2.36 Å. One Ga lies between the sites, with 1 P at 2.24 Å, 2 P at 2.54 to 2.65 Å and 1 Sc at 3.09 Å. A site of Ga, which in the perfect crystal has 4 neighbours at a mean 2.36 Å, is empty, with 3 P at 2.12 to 2.28 Å and 1 P at 2.93 Å from its middle. A site of Ga, which in the perfect crystal has 4 neighbours at a mean 2.36 Å, is empty, with 4 P at 2.15 to 2.35 Å from its middle. The host's other largest moves are P by 0.57 Å and Ga by 0.31 Å.", "nearest_atoms_Å": ["Ga 0.29 0.28 0.50", "Sc -2.00 -0.98 -1.14", "P 2.10 2.93 -2.24", "P 2.07 -2.26 2.95", "P -0.35 0.43 -2.33", "P 2.51 0.00 0.66", "P -0.45 -2.27 0.31", "P -0.50 2.89 0.38", "P -0.55 0.44 2.89", "P -3.39 -2.52 -2.56", "P -3.32 0.50 0.46", "Ga -2.02 1.93 1.85"]}, "Bader_charges_and_volumes_in_r²SCAN": "Sc +1.66 e and 11.8 Å³; Ga +0.88 e and 15.1 Å³", "elastic_dipole_eV": {"r²SCAN": [3.0, -3.8, -2.6, 3.6, -0.9, -1.1], "HSE06": [2.8, -4.3, -3.0, 3.6, -0.8, -0.8], "PBEsol": [-0.9, -6.6, -5.2, 3.6, -1.0, -0.7]}, "relaxation_volume_Å3": {"r²SCAN": -2.0, "HSE06": -2.8, "PBEsol": -8.0}, "relaxation_volume_with_the_Fermi_level_at_the_conduction_band_Å3": {"r²SCAN": 7.1, "HSE06": 6.9, "PBEsol": 2.2}}, "hop": {"largest_moves_between_its_ends": "Ga by (0.0, 2.6, -2.6) Å", "barrier_eV": {"r²SCAN": 2.13, "HSE06": 2.15, "PBEsol": 1.88}, "migration_dipole_eV": {"r²SCAN": [3.5, -3.3, -2.1, 3.6, -0.9, -1.1], "HSE06": [3.5, -3.6, -2.3, 3.6, -0.8, -0.8], "PBEsol": [2.9, -2.7, -1.4, 3.6, -1.0, -0.7]}, "migration_volume_Å3": {"r²SCAN": -1.1, "HSE06": -1.5, "PBEsol": -0.7}, "slopes_of_the_barrier": {"meV_per_%_of_biaxial_strain": {"(0 0 1)": {"r²SCAN": -20, "HSE06": -18, "PBEsol": -14}, "(0 1 0)": {"r²SCAN": -42, "HSE06": -43, "PBEsol": -40}, "(1 0 0)": {"r²SCAN": 84, "HSE06": 88, "PBEsol": 67}}, "meV_per_%_of_strain_under_uniaxial_stress": {"[1 1 0]": {"r²SCAN": 1, "HSE06": -1, "PBEsol": 0}, "[1 -1 0]": {"r²SCAN": -21, "HSE06": -17, "PBEsol": -14}, "[1 0 -1]": {"r²SCAN": -30, "HSE06": -29, "PBEsol": -30}, "[0 1 1]": {"r²SCAN": 4, "HSE06": 7, "PBEsol": -5}, "[0 1 -1]": {"r²SCAN": 78, "HSE06": 80, "PBEsol": 70}, "[1 0 1]": {"r²SCAN": -12, "HSE06": -13, "PBEsol": -9}}}, "classical_rates_with_an_assumed_prefactor_of_1e13_per_s": {"at_400_°C": {"log10_of_hops_per_s": {"r²SCAN": -3.0, "HSE06": -3.1, "PBEsol": -1.0}, "factor_at_1_GPa_of_pressure": {"r²SCAN": 1.1, "HSE06": 1.2, "PBEsol": 1.1}, "range_of_the_methods_in_decades": 2.1}}}, "agreement_of_the_methods": "Each of the defect's volumes and slopes has 3 methods. Of the 12 that aren't close to zero, they agree on every sign, and their range is a median 32% of the largest size.", "series_in_r²SCAN": {"hydrostatic_pressure": {"volume_change_%": [-1.5, 0.0, 1.5], "pressure_GPa": [1.36, 0.0, -1.27], "lowest_form": {"mean_distance_from_Sc_to_its_4_nearest_P_Å": [2.516, 2.525, 2.534], "mean_distance_from_an_empty_site_of_Ga_to_its_neighbours_Å": [2.114, 2.151, 2.189]}, "saddle": {"mean_distance_from_Sc_to_its_4_nearest_P_Å": [2.496, 2.504, 2.511], "mean_distance_from_an_empty_site_of_Ga_to_its_neighbours_less_any_that_has_left_its_site_Å": [2.284, 2.309, 2.336]}, "barrier_eV": [2.122, 2.132, 2.14]}, "biaxial_strain_on_(0 0 1)_unless_another_is_named": {"strain_%": [-2.0, -1.0, 0.0, 1.0, 2.0], "stress_GPa": [-3.24, -1.57, 0.0, 1.46, 2.83], "volume_change_per_unit_strain": 1.15, "lowest_form": {"plane": ["(0 0 1)", "(0 0 1)", null, "(0 1 0)", "(0 1 0)"], "mean_distance_from_Sc_to_its_4_nearest_P_Å": [2.512, 2.518, 2.525, 2.532, 2.54], "mean_distance_from_an_empty_site_of_Ga_to_its_neighbours_Å": [2.109, 2.129, 2.151, 2.183, 2.217]}, "saddle": {"plane": ["(1 0 0)", "(1 0 0)", null, "(0 1 0)", "(0 1 0)"], "mean_distance_from_Sc_to_its_4_nearest_P_Å": [2.495, 2.499, 2.504, 2.51, 2.515], "mean_distance_from_an_empty_site_of_Ga_to_its_neighbours_less_any_that_has_left_its_site_Å": [2.265, 2.288, 2.309, 2.329, 2.349]}, "barrier_eV": [1.989, 2.064, 2.132, 2.09, 2.034]}, "uniaxial_stress_along_[1 1 0]_unless_another_is_named": {"strain_%": [-1.0, 0.0, 1.0], "stress_GPa": [-1.52, 0.0, 1.45], "volume_change_per_unit_strain": 0.56, "lowest_form": {"direction": ["[1 1 0]", null, "[1 0 -1]"], "mean_distance_from_Sc_to_its_4_nearest_P_Å": [2.522, 2.525, 2.529], "mean_distance_from_an_empty_site_of_Ga_to_its_neighbours_Å": [2.144, 2.151, 2.169]}, "saddle": {"direction": ["[0 1 -1]", null, "[1 0 -1]"], "mean_distance_from_Sc_to_its_4_nearest_P_Å": [2.502, 2.504, 2.507], "mean_distance_from_an_empty_site_of_Ga_to_its_neighbours_less_any_that_has_left_its_site_Å": [2.296, 2.309, 2.321]}, "barrier_eV": [2.074, 2.132, 2.105]}}, "run_times": ["r²SCAN relaxation and search for lower states of the perfect supercell, in the DFT code (256 atoms): 176 s on 32 vCPUs (AMD EPYC).", "r²SCAN relaxation and search for lower states, in the DFT code (255 atoms): 378 s on 32 vCPUs (AMD EPYC 9755).", "r²SCAN relaxations and searches for lower states under strain of the perfect supercell, in the DFT code, 7 runs (256 atoms): 316 to 649 s each on 32 vCPUs (AMD EPYC).", "r²SCAN relaxations and searches for lower states under strain, in the DFT code (255 atoms): 2,801 s on 32 vCPUs (AMD EPYC 9755).", "r²SCAN saddle search and search for lower states, in the DFT code (255 atoms): 1,209 s on 32 vCPUs (AMD EPYC 9755).", "r²SCAN saddle searches and searches for lower states under strain, in the DFT code (255 atoms): 3,190 s on 32 vCPUs (Intel Xeon 6975P-C).", "HSE06 relaxation and search for lower states of the perfect supercell, in the DFT code (256 atoms): 56 s on one H200.", "HSE06 relaxation and search for lower states, in the DFT code (255 atoms): 61 s on one H100.", "HSE06 saddle search and search for lower states, in the DFT code (255 atoms): 82 s on one H100.", "PBEsol relaxation and search for lower states of the perfect supercell, in the DFT code (256 atoms): 196 s on 16 vCPUs (AMD EPYC).", "PBEsol relaxation and search for lower states, in the DFT code (255 atoms): 358 s on 16 vCPUs (AMD EPYC 9755).", "PBEsol saddle search and search for lower states, in the DFT code (255 atoms): 724 s on 16 vCPUs (AMD EPYC 9755)."]}